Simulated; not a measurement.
{"formula": "Mg2Ru2Ga", "space_group": "P4/mbm", "property": "orbital make-up of the electronic states", "method": {"name": "r²SCAN, with Löwdin's projections of the states", "program": "our DFT code", "known_error": "In our tests on 61 crystals, our DFT code and VASP agreed within 0.05 eV on a centre and 1 point on a share nine times in ten, but another choice of orbitals often changes a share by 10 to 60% of itself, and typically moves a centre by 0.1 eV, or by 0.3 for an early metal's d and 0.7 for a metal's p."}, "notes": ["Our DFT code projects the states on free atoms' orbitals, made orthogonal by Löwdin's method, and our own script averages over energy, so counts and shares are approximate.", "A shell's centre is the mean energy of the middle 80% of its filled states, over all its element's atoms, and its marks are the means around their 10% and 90% points. Its count includes its share of the bonds, so a formally empty shell has one too.", "Energies are from the Fermi level, and states are counted down to −12 eV, or −17 for Ga 4s and Ga 4p. A shell may have gaps between its marks, so its centre is a mean and needn't be a level. Weight in a distant band can pull a mark far out, and the centre too.", "Densities of states are of both spins, and are converged to about 5%, except beside narrow peaks and in dips. Those at the Fermi level are averaged over about 0.1 eV, so beside a steep edge they take in its tail.", "The rest of the states lies in shells that aren't named, such as most elements' outer s, or in no orbital, as between the atoms. Most metals' empty p shells aren't projected on, so their neighbours' counts and shares take in part of that weight.", "The remaining notes are on the crystal's structure and ground state.", "r²SCAN can give a metal moments that are too large, or that the real one lacks, and can choose the wrong order."], "caution": "The crystal's structure or ground state is in some doubt; see the notes after the results.", "values": {"filled_shells": {"Ru 4d": {"electrons_per_atom": 7.7, "centre_eV": -2.16, "lower_mark_eV": -3.9, "upper_mark_eV": -0.6}, "Ga 4s": {"electrons_per_atom": 1.3, "centre_eV": -6.66, "lower_mark_eV": -7.9, "upper_mark_eV": -3.2}, "Ga 4p": {"electrons_per_atom": 2.5, "centre_eV": -2.89, "lower_mark_eV": -4.9, "upper_mark_eV": -1.1}}, "states_at_the_fermi_level_per_eV_per_atom": 0.56, "mean_states_per_eV_per_atom_in_ranges_from_the_fermi_level": {"−1.5 to 0 eV": 0.81, "−0.3 to 0 eV": 0.71, "0 to 0.3 eV": 0.48, "0 to 1.5 eV": 0.4}, "shares_at_the_fermi_level_percent": {"Ru 4d": 77, "Ga 4p": 7, "Ga 4s": 1, "the rest": 16}, "states_at_the_fermi_level_per_eV_per_atom_of_its_element": {"Ru 4d": 1.08, "Ga 4s": 0.015, "Ga 4p": 0.19}}, "structure": {"cell": {"a": 6.314, "c": 4.217}, "sites": [["Mg", "4g", 0.1661, 0.6661, 0], ["Ru", "4h", 0.3646, 0.8646, 0.5], ["Ga", "2b", 0, 0, 0.5]], "relaxed_in": "r²SCAN", "starting_structure": "a calculated one from the Alexandria database"}, "ground_state": {"method": "r²SCAN", "program": "our DFT code", "energy_above_hull_meV_per_atom": 68, "magnetic_order": "ferromagnetic"}, "notes_on_the_results": {"notes": ["Within 1.5 eV of the Fermi level the density of states, per eV and atom and averaged over about 0.1 eV, is highest (1.16) at the lower end of that range. Within 1.5 eV of the Fermi level it is lowest (0.25) at +0.95 eV.", "The remaining notes are on the crystal's structure and ground state.", "The ground state leaves out spin–orbit coupling, which is strong on Ru, and can change or remove the moments, and with them the order and any gap."]}, "run_times": {"this_property": ["Our DFT code, r²SCAN single point with density of states (10 atoms, 324 k-points, 1,936-point k-mesh for the density of states, spin-polarised): 34 s on 16 vCPUs (AMD EPYC)."]}}